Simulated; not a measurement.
{"formula": "CaMg3SiN4", "space_group": "I4_1/a", "property": "surface energy and band edges", "of": {"face": "(0 0 1)", "termination": "Ca, with N at 0.90 Å beneath it as cut"}, "method": {"name": "r²SCAN on a slab, with HSE06 for the band edges that are marked so", "program": "dft", "known_error": "In our tests on ten faces, ionisation energies were on average 0.4 eV off in HSE06 and 0.8 in r²SCAN, and up to 1.1 and 1.7 too low (MgO), and seven faces' affinities 0.3 and 0.4 eV off on average, and up to 0.9 and 1.2; the surface energy is untested."}, "notes": ["The band edges are the crystal's own, and leave out the face's states in the gap.", "The cut isn't flat, but goes round some atoms.", "The slab is bare and stoichiometric. A learned potential (PET-OMat) chose its cut and starting positions, from which r²SCAN relaxed it, with its middle held. A reconstruction may have been missed.", "The remaining notes are on the crystal's structure and ground state.", "The gap in r²SCAN is typically 20 to 30% too narrow, by our tests."], "caution": "Some of these results are doubtful; see the notes after them.", "values": {"surface_energy_J_per_m2": 1.57, "ionisation_energy_eV": 3.37, "electron_affinity_eV": 0.28, "ionisation_energy_hse06_eV": 3.79, "electron_affinity_hse06_eV": 0.08, "gap_at_face_eV": 2.02, "empty_surface_states_below_conduction_bottom_eV": 1.07, "tensile_surface_stress_averaged_over_directions_N_per_m": 1.1, "outer_atoms_move_out_from_slab_middle_A": {"Ca": -0.26}}, "structure": {"origin_choice": 2, "cell": {"a": 11.376, "c": 13.413}, "sites": [["Ca", "16f", 0.2255, 0.0148, 0.4037], ["Mg", "16f", 0.0067, 0.3841, 0.3221], ["Mg", "16f", 0.0155, 0.0886, 0.0605], ["Mg", "16f", 0.0294, 0.094, 0.5612], ["Si", "16f", 0.0399, 0.0693, 0.8032], ["N", "16f", 0.0398, 0.3992, 0.9137], ["N", "16f", 0.0539, 0.4289, 0.699], ["N", "16f", 0.0877, 0.4226, 0.1843], ["N", "16f", 0.0992, 0.42, 0.4537]], "relaxed_in": "r²SCAN", "starting_structure": "a measured one from the Crystallography Open Database", "slab": {"atoms": 216, "thickness_A": 20.1, "surface_cell": {"a": 11.38, "b": 11.38, "gamma": 90.0}}}, "ground_state": {"method": "r²SCAN", "program": "dft", "energy_above_hull_meV_per_atom": 0, "magnetic_order": "none"}, "notes_on_the_results": {"notes": ["The lowest of the face's empty states lies only 1.35 eV under the vacuum level, and so may reach well outside the face.", "The cut breaks 9.3 Mg–N (2.04 to 2.10 Å), 6.2 Ca–N (2.62 to 2.91 Å) and 3.1 Si–N (1.77 Å) bonds per nm², besides 3.1 Ca–N (3.18 Å) contacts, for the two new faces together."]}, "run_times": {"this_property": ["The learned potential PET-OMat, first guess at the structure, which DFT may not use (72 atoms): 13 s on 4 vCPUs (AMD EPYC).", "The learned potential PET-OMat, screening and relaxations of candidate slabs, 6 runs: from 16 s (at most 128 atoms) to 8.8 min (at most 200 atoms, 5 faces) on 16 vCPUs (AMD EPYC), summing to 19 min.", "r²SCAN relaxation in a fixed cell, 8 runs (cell with vacuum): from 55 s (144 atoms, 4 k-points, 5 steps) to 4.6 min (216 atoms, 9 k-points, 5 steps) on 16 vCPUs (AMD EPYC), summing to 15 min.", "r²SCAN single point, 16 runs: from 13 s (72 atoms, 16 k-points) to 3.0 min (216 atoms, 9 k-points, cell with vacuum) on 16 vCPUs (AMD EPYC), summing to 14 min.", "r²SCAN single point with band energies, 5 runs: from 8 s (72 atoms, 2×2×2 k-mesh, bands at 1 k-point) to 7.3 min (216 atoms, 9 k-points, bands at 10 k-points, cell with vacuum) on 16 vCPUs (AMD EPYC), summing to 22 min.", "HSE06 single point with band energies (72 atoms, 2×2×2 k-mesh, bands at 1 k-point): 29 s on 32 vCPUs (AMD EPYC).", "HSE06 single point, 4 runs (144 atoms, 4 k-points, cell with vacuum): 4.8 to 7.5 min each on 16 vCPUs (AMD EPYC), summing to 26 min.", "Together these used 26 vCPU-hours.", "These runs were for 4 cuts of its faces together."]}}